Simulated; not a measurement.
{"formula": "In2Ga17", "space_group": "R-3m", "property": "electric field gradients and quadrupole couplings", "method": {"name": "r²SCAN", "program": "dft", "known_error": "In our tests on 74 crystals, 83 quadrupole couplings of various elements lay typically 10% from the measured ones, and within 25% four times in five, though small ones can be far off."}, "notes": ["The gradients are for atoms at rest. Vzz is the tensor's principal value of largest size. A coupling is the size of eQVzz/h, for the isotope's tabulated quadrupole moment Q (Stone, IAEA, INDC(NDS)-0833, 2021). A site's number counts its element's sites in the structure's order.", "Spin–orbit coupling is left out, which can move the gradients at and beside In. In our tests it moved some heavy elements' by next to nothing, and Bi's in Bi₂Se₃ by over half."], "caution": "Some of these results are doubtful; see the notes after them.", "structure": {"cell": {"a": 8.633, "c": 17.17}, "sites": [["In", "6c", 0, 0, 0.3028], ["Ga", "6c", 0, 0, 0.1121], ["Ga", "9d", 0.5, 0, 0.5], ["Ga", "18f", 0.2958, 0, 0], ["Ga", "18h", 0.1359, 0.8641, 0.4498]], "relaxed_in": "r²SCAN", "starting_structure": "a calculated one from the Alexandria database"}, "values": {"sites": {"In": {"Vzz_1e21_V_per_m2": -0.33, "asymmetry": 0.0, "isotope": "115In", "quadrupole_coupling_size_MHz": 6.1, "highest_NQR_line_MHz": 1.02}, "Ga1": {"Vzz_1e21_V_per_m2": 4.52, "asymmetry": 0.0, "Vzz_axis": "along c", "isotope": "69Ga", "quadrupole_coupling_size_MHz": 18.7, "highest_NQR_line_MHz": 9.34}, "Ga2": {"Vzz_1e21_V_per_m2": -6.47, "asymmetry": 0.71, "Vzz_axis": "towards a neighbouring Ga", "isotope": "69Ga", "quadrupole_coupling_size_MHz": 26.7, "highest_NQR_line_MHz": 14.5}, "Ga3": {"Vzz_1e21_V_per_m2": -4.51, "asymmetry": 0.43, "Vzz_axis": "at 31° to its shortest bond (to Ga)", "isotope": "69Ga", "quadrupole_coupling_size_MHz": 18.6, "highest_NQR_line_MHz": 9.6}, "Ga4": {"Vzz_1e21_V_per_m2": 8.13, "asymmetry": 0.23, "Vzz_axis": "at 85° to its shortest bond (to Ga)", "isotope": "69Ga", "quadrupole_coupling_size_MHz": 33.6, "highest_NQR_line_MHz": 17.0}}}, "ground_state": {"method": "r²SCAN", "program": "dft", "energy_above_hull_meV_per_atom": 129, "magnetic_order": "none"}, "notes_on_the_results": {"notes": ["By Löwdin's projections, Ga1's p orbital along the axis of Vzz holds 0.53 electrons, and the two across it 0.60 each on average; Ga2's p orbital along the axis of Vzz holds 0.71 electrons, and the two across it 0.56 each on average; Ga4's p orbital along the axis of Vzz holds 0.51 electrons, and the two across it 0.67 each on average. These counts move charge from anions to cations, so they compare only between sites with like neighbours, and to about 0.03 electron. In our tests an imbalance of under 0.2 electron followed the gradient poorly.", "At In, a coarser mesh of k-points may change the gradient by up to a quarter, or by 0.04 × 10²¹ V/m² where it is small."]}, "run_times": {"this_property": ["r²SCAN single point with electric field gradients, 2 runs (19 atoms): 18 s (7×7×7 k-mesh) and 35 s (676 k-points) on 16 vCPUs (Intel Xeon).", "r²SCAN single point (19 atoms, 7×7×7 k-mesh): 18 s on 16 vCPUs (AMD EPYC).", "Together these used 19 vCPU-minutes."]}}